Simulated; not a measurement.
{"formula": "Y4C", "space_group": "P-3m1", "property": "phonon-limited electrical resistivity", "method": {"name": "An attempt at harmonic phonons and their coupling to each spin's electrons by linear response in PBEsol, without spin–orbit coupling", "program": "dft", "known_error": "It leaves out magnons and disorder of the spins, and in our tests it gave 0.24 to 0.79 times the measured resistivities of seven magnets that are ordered at 300 K, and Fe's current a polarisation of 21%, against 77% measured in a film (arXiv:2412.20531)."}, "notes": ["It's in PBEsol since we don't run r²SCAN's linear response on magnets.", "The remaining notes are on the crystal's structure and ground state.", "r²SCAN can give a metal moments that are too large, or that the real one lacks, and can choose the wrong order."], "caution": "The crystal's structure or ground state is in some doubt; see the notes after the results.", "values": {"resistivity_300K_microohm_cm": null}, "structure": {"cell": {"a": 3.584, "c": 12.471}, "sites": [["Y", "2d", "1/3", "2/3", 0.1079], ["Y", "2d", "1/3", "2/3", 0.3863], ["C", "1a", 0, 0, 0]], "relaxed_in": "r²SCAN", "starting_structure": "a calculated one from the Alexandria database"}, "ground_state": {"method": "r²SCAN", "program": "dft", "energy_above_hull_meV_per_atom": 86, "magnetic_order": "ferromagnetic", "kind_of_order_is_decided_in_this_method": false}, "notes_on_the_results": {"notes": ["No value is given. PBEsol loses its moments, so the response would be of another state than the ground state's. Either state may be the real one.", "The remaining notes are on the crystal's structure and ground state.", "The magnetic order is undecided, since the lowest states are too close to rank with confidence."]}, "run_times": {"this_property": ["PBEsol single point, 3 runs (5 atoms): from 11 s (98 k-points, spin-polarised) to 35 s (784 k-points, spin-polarised) on 4 vCPUs (Intel Xeon), summing to 65 s.", "PBEsol relaxation (5 atoms, 324 k-points, 6 steps): 16 s on 4 vCPUs (Intel Xeon).", "Together these used 5.4 vCPU-minutes."]}}